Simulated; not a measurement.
{"formula": "YAsSe", "space_group": "Pnma", "property": "phonon-limited electrical resistivity", "method": {"name": "An attempt at harmonic phonons and their coupling to the electrons by linear response in r²SCAN, without spin–orbit coupling", "program": "dft", "known_error": "In our tests it gave 0.35 to 1.6 times the measured resistivities of 37 compounds, and typically 0.85 times."}, "caution": "The crystal's structure or ground state is in some doubt; see the notes after the results.", "structure": {"cell": {"a": 17.545, "b": 3.896, "c": 3.943}, "sites": [["Y", "4c", 0.1398, 0.25, 0.2339], ["As", "4c", 0.0019, 0.25, 0.711], ["Se", "4c", 0.3126, 0.25, 0.2363]], "relaxed_in": "r²SCAN", "starting_structure": "a calculated one from the Materials Project"}, "values": {"resistivity_300K_microohm_cm": null}, "ground_state": {"method": "r²SCAN", "program": "dft", "energy_above_hull_meV_per_atom": 0, "magnetic_order": "none"}, "notes_on_the_results": {"notes": ["No value is given. On its mesh of k-points, and without spin–orbit coupling, r²SCAN gives it a gap of about 0.7 eV, so the linear response wasn't started. The crystal may be a semiconductor, or a semimetal whose small pockets that mesh misses.", "The remaining notes are on the crystal's structure and ground state.", "The ground state's bands, in r²SCAN, touch or overlap only slightly, and that functional can close a real gap."]}, "run_times": {"this_property": ["r²SCAN single point, 3 runs (12 atoms): from 12 s (32 k-points) to 23 s (160 k-points) on 4 vCPUs (AMD EPYC), summing to 56 s.", "r²SCAN relaxation (12 atoms, 64 k-points, 5 steps): 32 s on 4 vCPUs (AMD EPYC).", "r²SCAN relaxation (12 atoms, 160 k-points, 6 steps): 16 s on 16 vCPUs (AMD EPYC).", "Together these used 10 vCPU-minutes."]}}